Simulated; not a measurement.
{"formula": "Ca3Ga3TaSi2O14", "space_group": "P321", "property": "relaxed structure and ground state", "method": {"name": "optB86b-vdW", "program": "VASP 6.6.1", "in_general": "The crystal is relaxed with density functional theory in VASP, a plane-wave PAW code, using optB86b-vdW, a nonlocal van der Waals functional, with spin. DFT starts from a learned potential's guess (PET-MAD or PET-OMat) where that lies near the starting structure, and from the starting structure too where the guess goes far. A few collinear magnetic orders are tried wherever a moment survives, and the relaxation keeps the starting symmetry unless such an order lowers it. All this is at 0 K, for perfectly ordered crystals, without zero-point energy, spin–orbit coupling or a Hubbard U. VASP gives the energies, forces and stresses, and our own optimiser moves the atoms and the cell, with the stress corrected for the finite cutoff."}, "values": {"volume_Å3_per_atom": 12.4, "density_g_per_cm3": 4.6, "formation_energy_eV_per_atom": -2.81, "band_gap_eV": 4.04, "least_direct_gap_eV": 4.11, "magnetic_order": "none"}, "structure": {"cell": {"a": 8.118, "c": 4.996}, "sites": [["Ca", "3e", 0.424, 0, 0], ["Ga", "3f", 0.7458, 0, 0.5], ["Ta", "1a", 0, 0, 0], ["Si", "2d", "1/3", "2/3", 0.5518], ["O", "2d", "1/3", "2/3", 0.2298], ["O", "6g", 0.0821, 0.2256, 0.2361], ["O", "6g", 0.1544, 0.6781, 0.6943]], "relaxed_in": "optB86b-vdW", "starting_structure": "a measured one from the Crystallography Open Database", "before_relaxation": {"space_group": "P321", "cell": {"a": 8.108, "c": 4.985}, "sites": [["Ca", "3e", 0.4241, 0, 0], ["Ga", "3f", 0.7457, 0, 0.5], ["Ta", "1a", 0, 0, 0], ["Si", "2d", "1/3", "2/3", 0.5502], ["O", "2d", "1/3", "2/3", 0.2305], ["O", "6g", 0.0849, 0.225, 0.2367], ["O", "6g", 0.1572, 0.6806, 0.6871]]}}, "measured": ["Measured at an unlisted temperature: a = 8.108 Å and c = 4.985 Å (Zeitschrift für Kristallographie - New Crystal Structures 218, 389, 2003; COD 8100499). The relaxed volume is 0.5% larger. In the measured cell, the relaxed fractional coordinates put every atom within 0.05 Å of its measured place."], "notes_on_the_results": {"notes": ["Relaxed Ca₃Ga₃TaSi₂O₁₄: space group P321, 23 atoms in the primitive cell, 12.40 Å³ per atom, 4.60 g/cm³", "Neighbours: Ca has 8 O (4 at 2.35 to 2.36 and 4 at 2.68 to 2.87 Å). Ga has 4 O (2 at 1.85 and 2 at 1.87 Å) [GaO₄ tetrahedron, angles 102 to 128°]. Ta has 6 O at 1.99 Å [TaO₆ octahedron, angles 82 to 102°]. Si has 4 O (1 at 1.61 and 3 at 1.66 Å) [SiO₄ tetrahedron, angles 103 to 115°]. O1 has 1 Si at 1.61 Å and 3 Ca at 2.68 Å. O2 has 1 Ga at 1.85 Å, 1 Ta at 1.99 Å (Ga–O–Ta 115°) and 1 Ca at 2.35 Å. O3 has 1 Si at 1.66 Å, 1 Ga at 1.87 Å (Si–O–Ga 122°) and 2 Ca at 2.36 and 2.87 Å. The shortest Ga–Si distance is 3.09 Å, Ga–Ta 3.24 Å, Ca–Si 3.30 Å, Ca–Ta 3.44 Å, Ga–Ga 3.57 Å and Ca–Ga 3.61 Å.", "Formation energy: −2.810 eV per atom, from fcc Ca (space group Fm-3m), α-Ga (space group Cmce), bcc Ta (space group Im-3m), Si (space group Fd-3m) and O₂ molecules.", "Magnetism: no moments survive from a start with parallel spins.", "Band gap (optB86b-vdW): 4.04 eV, indirect, from a point near k = (0, 0, 0.33) to Γ. The least direct gap is 4.11 eV, at Γ. Here k is in the reciprocal axes of the conventional cell."]}, "run_times": {"this_calculation": ["The learned potential PET-MAD, first guess at the structure, which DFT may not use (23 atoms): 10 s on 4 vCPUs (AMD EPYC).", "VASP, optB86b-vdW single point, 2 runs (23 atoms): 2.1 min (72 k-points) and 2.2 min (36 k-points, spin-polarised, light settings) on 32 vCPUs (AMD EPYC).", "The learned potential PET-OMat, finite-difference Hessian to precondition DFT's relaxation (23 atoms): 11 s on 4 vCPUs (AMD EPYC).", "VASP, optB86b-vdW relaxation (23 atoms, 36 k-points, 3 steps): 3.0 min on 32 vCPUs (AMD EPYC).", "VASP, optB86b-vdW single point with band energies (23 atoms, 36 k-points, bands at 71 k-points): 5.1 min on 32 vCPUs (Intel Xeon).", "Together these used 6.6 vCPU-hours."]}}